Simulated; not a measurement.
{"property": "capture of carriers at a defect's level", "host": "tetragonal SrTiO₃", "formula": "SrTiO3", "space_group": "I4/mcm", "defect": "Rh on a site of Ti", "symbol": "Rh_Ti", "level": "(0/-1)", "series": ["Capture at the levels of Rh_Ti in tetragonal SrTiO₃", "Capture at the (0/-1) level of Rh_Ti in tetragonal SrTiO₃, alone and with a neighbouring defect", "Capture at the (0/-1) level of defects on a site of Ti in tetragonal SrTiO₃", "Capture at the (0/-1) level of Rh on a cation's site, in several hosts"], "method": "Every value is calculated by DFT, and not measured, in our plane-wave PAW DFT code. Each is under its method's name: the screened hybrid HSE06; DD-r²SCAN, which is r²SCAN with a share of 1/ε∞ = 0.177 of unscreened exact exchange; the middle-range hybrid HISS; or plain r²SCAN, whose gap is too narrow. The cell has 130 sites, on r²SCAN's lattice, with one mean-value k-point and smooth cutoffs centred on 510 eV (HSE06 and HISS) and 540 eV (DD-r²SCAN and r²SCAN). Each charge's start came from a search of many sites, shapes and spins in r²SCAN and HSE06. HSE06 relaxed those starts. To find two states that a downhill path joins, one charge's structure is then given the other charge and relaxed. Each method relaxed both states at those spins, and followed each along the line through the minima, with closed shells kept unpolarised. Lower electronic states were searched for at both minima's structures, and not at the other points. The points take a looser SCF tolerance than the default, which moved a test's energy by under 0.2 meV. Where the carrier leaves its orbital on the defect, the difference of the two curves is extended as a straight line. Levels have Kumagai and Oba's correction (Phys. Rev. B 89, 195205), and count from that method's own band edges. The ions beyond the cell are added, as a second vibration that a point charge displaces, to the relaxation energies, Huang–Rhys factors, light, barriers and cross-sections. Cross-sections follow Alkauskas, Yan and Van de Walle (Phys. Rev. B 90, 075202), on each method's anharmonic curves. All take HSE06's electron–phonon coupling with the bands within 26 meV of the edge, uncorrected for the cell's charge, and a point charge's Sommerfeld factor at HSE06's harmonic mean mass. That analysis is by our own code. There is no spin–orbit coupling, dispersion term, vibrational entropy or narrowing of the gap by vibrations.", "lab_check": {"result": "This kind missed most of the marks that were set before it was compared with measurements. Only its levels passed. The figures are HSE06's, mostly for Si, Ge and GaN, and no gate oxide or silicon nitride was checked.", "levels": "Passed in HSE06 and DD-r²SCAN, and missed in the other two. 55 of 57 were found, and missed by 0.13 eV on average (10% of the gap), and by up to 0.67. DD-r²SCAN's missed by 0.13, HISS's by 0.18 and r²SCAN's by 0.28. Differences within a host missed by 0.14 eV, which is 90% of their mean size, though those over 0.2 eV had the right sign in 93% of pairs. The only three in oxides (Ga₂O₃ and ZnO) were all about 0.4 eV too shallow (34 to 71% of their depth). HSE06's gaps of GaN and AlN are 8% too narrow, and the other hybrids' 5 to 16% too wide. Oxides' gaps may be further off.", "relaxation_energies": "Missed. 20 were too large by 0.17 eV on average (53% of the measured mean), as an offset and not a factor, and the other hybrids' were larger still. In GaN about 0.07 eV of that comes from how the measured ones are defined. Changes within a host were good to 28%, and those over 0.1 eV had the right sign in 96% of pairs. Ten phonon energies were 37% too low, largely as they leave out the ions beyond the cell.", "light": "Missed. All 16 energies were too low, by 0.45 eV on average (17%; DD-r²SCAN's missed by 12% and HISS's by 11%) and by up to 1.3 in ZnO, though changes over 0.2 eV within a host all had the right sign. Ten widths in GaN were within 11% on average, but their order was unreliable.", "cross_sections": "Missed badly. 30 of 44 got a value. The 16 that release under three times their relaxation energy were off by a median factor of 10, and by up to 10⁵. The other 14 were off by a median factor of about 6,000, and by up to 10¹⁰ or more, nearly all too low, as were all 7 at attractive centres.", "barriers": "Missed. The cross-sections' own had a value for only 11, which missed by 0.02 eV on average, or as much as their size. Of the 16 classical barriers on the curves, 8 were under 0.1 eV, and the rest were 0.12 to 2.3 eV. So a high barrier or a small cross-section here doesn't show that the real capture is slow."}, "known_error": "A random sample, of 69 levels of 25 defects, was repeated in HSE06 in a cell about twice as large, at one k-point. In gaps over 2 eV the levels moved by 0.3% of the gap on average, the relaxation energies by 1.5% of their mean and the barriers by 5% of theirs. In narrower gaps those were 1.3%, 7% and 27%, the last mostly in a few cases. Cross-sections typically moved under twofold, but at worst by over 10⁵ (in Ge). By the later, fuller set of those repeats, about one in nine distances between the minima, and one in seven Huang–Rhys factors, moved by 10% or more. Searching 26 crossings in all coordinates changed their barriers by about 20% of their mean, and lowered 5 by over 0.1 eV. In a small cell, VASP's HSE06 repeated 172 sums of the two relaxation energies to 0.3% of their mean in the wider gaps, and to 0.5% in the narrower. In one more it ended in another electronic state, and was 55% higher. A barrier that rests on an extended curve is rough. Searching 47 defects again, with three times the random moves, found a state that was over 0.1 eV lower at 5 of their 154 stable charges (3%), all in oxides.", "definitions": "Q is the mass-weighted distance along the straight line from the higher charge's minimum (x = 0) to the lower's (x = 1). A charge's relaxation energy is its energy at the other's structure above its own minimum. Its phonon energy is from the cell's curvature along Q about that minimum, and its Huang–Rhys factor counts the phonons in its relaxation. A barrier on the curves is the least classical energy at which the two states meet, with the carrier at its band's edge. Tunnelling or a crossing off the line can make a real activation energy far lower, and a repulsive centre's field adds to it. Marcus's is (released − λ)²/4λ, for the mean relaxation energy λ, where the two are within twofold. A capture is inverted if it releases more than the final charge's relaxation energy. Light's energies are vertical ones, between the level and that band's edge. They're given where they lie in the gap and both charges keep the carrier on the defect, and don't show that it glows. A width is at half height, for a Gaussian. It takes one vibration along the line for all those in the cell, and so is narrower than they would give wherever soft and stiff ones both take part. A cross-section is for direct capture by many phonons alone, into one final structure, and is the coefficient over √(3kT/m), with the density-of-states mass. It leaves out capture through excited or hydrogen-like states, other vibrations, Auger capture and light, so a real one can be far larger. The carrier is taken to be in its band, though many oxides trap holes by themselves. A host's atom between the sites, with an empty site beside it, has sometimes just swung aside by about 1 Å, with its bonds whole. A small v is a vacancy.", "notes_with_values_in_HSE06_unless_they_name_another_method": ["This host has a very soft polar vibration, so its values depend more than most on the cell and the lattice.", "Some of these results are doubtful; see the notes after them."], "band_gap_eV": {"HSE06": 3.35, "DD-r²SCAN": 3.75, "HISS": 4.06, "r²SCAN": 2.3}, "level_above_valence_band_eV": {"HSE06": 1.27, "DD-r²SCAN": 1.49, "HISS": 1.57, "r²SCAN": 0.81}, "distance_between_the_minima_u½Å": {"HSE06": 1.38, "DD-r²SCAN": 1.44, "HISS": 2.13, "r²SCAN": 1.48}, "longest_move_of_an_atom_Å": {"HSE06": 0.08, "DD-r²SCAN": 0.07, "HISS": 0.09, "r²SCAN": 0.06}, "part_of_each_relaxation_energy_from_ions_beyond_the_cell_eV": 0.31, "states": [{"charge": 0, "net_spin_μB": 1, "structure_in_HSE06": "One Rh lies on a 6-fold site of Ti, with 6 O at 1.94 to 2.01 Å.", "relaxation_energy_eV": {"HSE06": 0.82, "DD-r²SCAN": 0.83, "HISS": 0.93, "r²SCAN": 0.68}, "phonon_energy_meV": {"HSE06": 48, "DD-r²SCAN": 46, "HISS": 33, "r²SCAN": 38}, "Huang_Rhys_factor": {"HSE06": 14.0, "DD-r²SCAN": 15.0, "HISS": 22.0, "r²SCAN": 13.0}}, {"charge": -1, "net_spin_μB": 0, "structure_in_HSE06": "One Rh lies on a 6-fold site of Ti, with 6 O at 2.01 Å.", "relaxation_energy_eV": {"HSE06": 0.85, "DD-r²SCAN": 0.85, "HISS": 0.95, "r²SCAN": 0.7}, "phonon_energy_meV": {"HSE06": 50, "DD-r²SCAN": 48, "HISS": 36, "r²SCAN": 40}, "Huang_Rhys_factor": {"HSE06": 14.0, "DD-r²SCAN": 15.0, "HISS": 21.0, "r²SCAN": 13.0}}], "electron_capture": {"reaction": "Rh_Ti(0) + e⁻ → Rh_Ti(-1)", "centre": "neutral", "energy_released_eV": {"HSE06": 2.09, "DD-r²SCAN": 2.26, "HISS": 2.49, "r²SCAN": 1.5}, "Marcus's_barrier_eV": {"HSE06": 0.47, "DD-r²SCAN": 0.6, "HISS": 0.64, "r²SCAN": 0.23}, "emitted_light_eV": {"HSE06": 1.24, "DD-r²SCAN": 1.41, "HISS": 1.54, "r²SCAN": 0.8}, "its_width_at_0_K_eV": {"HSE06": 0.55, "DD-r²SCAN": 0.54, "HISS": 0.52, "r²SCAN": 0.49}, "absorbed_light_that_frees_the_carrier_eV": {"HSE06": 2.91, "DD-r²SCAN": 3.09, "HISS": 3.42, "r²SCAN": 2.18}, "direct_multiphonon_cross_section_at_300_K_cm²": {"HSE06": 1.9e-19, "DD-r²SCAN": 2.1e-20, "HISS": 6.5e-21, "r²SCAN": 8.9e-18}, "its_range_among_the_hybrids_in_decades": 1.5, "in_HSE06": {"coupling_eV_per_u½Å": 0.041, "coupling_taken_at": "Rh_Ti(0)", "Sommerfeld_factor_at_300_K": 1.0, "coefficient_at_300_K_cm³_per_s": 2.2e-12, "cross_section_cm²": {"150 K": 9.6e-20, "450 K": 5.7e-19}, "its_activation_energy_near_300_K_eV": 0.05}}, "hole_capture": {"reaction": "Rh_Ti(-1) + h⁺ → Rh_Ti(0)", "centre": "attractive", "energy_released_eV": {"HSE06": 1.27, "DD-r²SCAN": 1.49, "HISS": 1.57, "r²SCAN": 0.81}, "barrier_rests_on_an_extended_curve_in": "HSE06, DD-r²SCAN, HISS and r²SCAN", "barrier_on_the_curves_eV": {"HSE06": 0.06, "r²SCAN": 0.0}, "Marcus's_barrier_eV": {"HSE06": 0.06, "DD-r²SCAN": 0.13, "HISS": 0.11, "r²SCAN": 0.0}, "emitted_light_eV": {"HSE06": 0.44, "DD-r²SCAN": 0.66, "HISS": 0.64, "r²SCAN": 0.13}, "absorbed_light_that_frees_the_carrier_eV": {"HSE06": 2.11, "DD-r²SCAN": 2.34, "HISS": 2.52, "r²SCAN": 1.51}, "doubts_on_the_cross_section": "An attractive centre often captures much faster through its hydrogen-like states.", "direct_multiphonon_cross_section_at_300_K_cm²": {"HSE06": 2.6e-16, "DD-r²SCAN": 6e-17, "HISS": 1.5e-16, "r²SCAN": 9.6e-16}, "its_range_among_the_hybrids_in_decades": 0.6, "in_HSE06": {"coupling_eV_per_u½Å": 0.0095, "coupling_taken_at": "Rh_Ti(0)", "Sommerfeld_factor_at_300_K": 1.3, "coefficient_at_300_K_cm³_per_s": 1.7e-09, "cross_section_cm²": {"150 K": 3.4e-16, "450 K": 2.4e-16}, "its_activation_energy_near_300_K_eV": -0.01}}, "agreement_between_methods": {"the_level_lies": {"in the gap's lower half": "HSE06, DD-r²SCAN, HISS and r²SCAN"}, "the_lower_barrier_on_the_curves_is": {"the hole's": "HSE06, DD-r²SCAN, HISS and r²SCAN"}, "the_electron's_capture_is": {"inverted": "HSE06, DD-r²SCAN, HISS and r²SCAN"}, "the_hole's_capture_is": {"inverted": "HSE06, DD-r²SCAN, HISS and r²SCAN"}, "range_of_λ_among_the_hybrids_as_percent_of_its_mean": 12}, "atoms_in_HSE06": {"orbital_that_takes_the_carrier": "By Löwdin's projections at x = 0.5 and one k-point, which can make like atoms differ, it has 59% on Rh1 (mostly d), 8% on O1 (mostly p), 8% on O2 (mostly p), 6% on O3 (mostly p) and 6% on O4 (mostly p), and 1% on the half of the atoms that is furthest from the defect.", "bonds_and_near_distances_that_change_most_Å_from_0_to_-1": ["Ti4–O1 2.017 → 1.889", "Ti3–O2 2.010 → 1.884", "Ti4–O7 1.869 → 1.958", "Ti3–O8 1.884 → 1.970", "Ti2–O3 1.947 → 1.862", "Ti1–O4 1.938 → 1.857"], "columns": "atom | place at x = 0, in Å from the defect's middle | move to x = 1, in Å | moments at x = 0 and 1, in μB | Bader charges likewise", "nearest_atoms": ["Rh1 | 0.00 0.00 0.00 | 0.00 0.00 0.00 | 0.64 0.00 | 1.73 1.47", "O1 | 1.41 1.32 0.07 | 0.06 0.04 -0.01 | 0.09 0.00 | -1.23 -1.26", "O2 | 1.30 -1.44 -0.04 | 0.05 -0.04 0.00 | 0.09 0.00 | -1.23 -1.26", "O3 | -1.35 1.43 0.05 | -0.01 0.05 0.00 | 0.06 0.00 | -1.24 -1.26", "O4 | -1.46 -1.32 -0.05 | -0.02 -0.03 0.00 | 0.06 0.00 | -1.24 -1.25", "O5 | 0.00 0.07 -2.00 | 0.00 0.00 -0.01 | -0.01 0.00 | -1.26 -1.27", "O6 | -0.01 -0.07 2.01 | 0.00 0.00 0.00 | -0.01 0.00 | -1.25 -1.26", "Sr1 | -2.73 0.01 1.93 | 0.00 0.00 0.00 | 0.00 0.00 | 1.64 1.64", "Sr2 | 0.04 -2.76 1.92 | 0.00 0.01 -0.01 | 0.00 0.00 | 1.64 1.64", "Sr3 | 0.03 2.76 1.92 | 0.01 0.00 0.00 | 0.00 0.00 | 1.64 1.64", "Sr4 | -2.71 0.01 -1.99 | 0.00 0.00 0.00 | 0.00 0.00 | 1.64 1.64", "Sr5 | 2.78 0.00 1.91 | 0.00 0.00 -0.01 | 0.00 0.00 | 1.64 1.64", "Sr6 | 0.04 -2.73 -1.98 | -0.01 0.01 0.00 | 0.00 0.00 | 1.64 1.64", "Sr7 | 0.03 2.75 -1.98 | 0.01 -0.01 0.00 | 0.00 0.00 | 1.64 1.64", "Ti1 | -2.73 -2.79 -0.06 | 0.01 0.05 0.00 | 0.00 0.00 | 2.40 2.39", "Ti2 | -2.74 2.79 -0.05 | 0.04 -0.02 0.01 | 0.00 0.00 | 2.40 2.39", "Ti3 | 2.82 -2.76 -0.05 | -0.04 0.04 0.00 | 0.00 0.00 | 2.40 2.39", "Ti4 | 2.80 2.78 -0.06 | -0.02 -0.06 0.01 | 0.00 0.00 | 2.40 2.39", "O7 | 4.04 4.18 -0.04 | 0.01 0.03 -0.01 | 0.00 0.00 | -1.34 -1.36", "O8 | 4.16 -4.07 0.07 | 0.02 -0.01 0.00 | 0.00 0.00 | -1.34 -1.36"]}, "curves_in_HSE06": {"columns": "x | Q in u½Å | the cell's energy in eV above its own minimum, of Rh_Ti(0) | of Rh_Ti(-1). Brackets mark a point that the curve leaves out, as one charge's electrons are changing their state there or before it, and a dash one that wasn't obtained.", "points": ["-2.17 | -2.99 | 2.621 | 5.230", "-1.62 | -2.23 | 1.415 | 3.555", "-1.08 | -1.48 | 0.608 | 2.235", "-0.52 | -0.72 | 0.141 | 1.216", "0.00 | 0.00 | 0.000 | 0.536", "0.25 | 0.34 | 0.032 | 0.305", "0.50 | 0.69 | 0.129 | 0.138", "0.75 | 1.03 | 0.290 | 0.035", "1.00 | 1.38 | (0.512) | 0.000", "1.50 | 2.07 | (1.077) | 0.151", "1.99 | 2.74 | – | 0.622", "2.45 | 3.38 | – | 1.427", "2.91 | 4.01 | – | 2.634"]}, "host_crystal": {"primitive_cell_Å": ["-5.5178 0.0000 0.0000", "0.0000 -5.5178 0.0000", "2.7589 2.7589 3.9129"], "supercell_matrix": [[-2, 1, 0], [-1, -1, 1], [2, 1, 3]], "nearest_image_Å": 12.3, "means_over_directions_in_r²SCAN": {"optical_permittivity": 5.65, "static_permittivity": 335.0, "mean_longitudinal_optical_phonon_meV": 91}, "masses_of_one_band_and_valley_in_HSE06": {"electron": {"density_of_states": 1.0, "harmonic_mean": 0.59}, "hole": {"density_of_states": 3.2, "harmonic_mean": 1.2}}}, "notes_on_the_results": {"notes_with_values_in_HSE06_unless_they_name_another_method": ["In HSE06 and r²SCAN the carrier changes its orbital on the defect between the minima. The curves keep to one orbital, so barriers beyond that change are less sure.", "In the search for starts, HSE06's perfect cell of this host gained energy by distorting, and a defect's two charges may take unequal parts of that gain."]}, "run_times": ["HSE06 relaxation and search for lower electronic states in our DFT code, 3 runs (130 atoms): 26 to 37 s each on one H100.", "HSE06 in our DFT code: both charges' relaxations, the points of both curves, and the searches for lower electronic states (130 atoms): 200 s on one H100.", "HSE06 relaxation of the perfect supercell, and band edges in the primitive cell, in our DFT code (130 atoms): 22 s on one H100.", "HSE06 electron–phonon couplings with the band edges in our DFT code (130 atoms): 87 s on one H100.", "DD-r²SCAN in our DFT code: both charges' relaxations, the points of both curves, and the searches for lower electronic states (130 atoms): 269 s on one H100.", "DD-r²SCAN relaxation of the perfect supercell, and band edges in the primitive cell, in our DFT code (130 atoms): 32 s on one H100.", "HISS in our DFT code: both charges' relaxations, the points of both curves, and the searches for lower electronic states (130 atoms): 303 s on one H100.", "HISS relaxation of the perfect supercell, and band edges in the primitive cell, in our DFT code (130 atoms): 38 s on one H100.", "r²SCAN in our DFT code: both charges' relaxations, the points of both curves, and the searches for lower electronic states (130 atoms): 923 s on 32 vCPUs (AMD EPYC 9755).", "r²SCAN relaxation of the perfect supercell, and band edges in the primitive cell, in our DFT code (130 atoms): 18 s on 32 vCPUs (Intel Xeon)."]}